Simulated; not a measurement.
{"formula": "SrUP2S8", "space_group": "P4_2/mbc", "property": "lattice thermal conductivity", "of": {"temperature_K": 600}, "method": {"name": "the phonons' Boltzmann equation with three-phonon, four-phonon and isotope scattering but none by spins, and wave-like tunnelling between branches, on forces from r²SCAN+rVV10", "program": "The DFT code, phono3py 4.13 and FourPhonon 1.3, with our own scripts for the force constants", "known_error": "In our test of r²SCAN near 300 K on 7 crystals with such strongly damped phonons, it was typically a factor of 1.4 from the measured value, and mostly too low. None of those was a metal or a magnet, or held hydrogen."}, "notes": ["The crystal is taken as perfectly ordered, and any mixing of its elements on one kind of site, as in a solid solution, would usually lower the conductivity, and greatly if their masses differ widely.", "The conductivity is a mean over directions, for the perfect lattice as it is at 0 K, whether or not that survives to this temperature.", "The force constants were fitted to the forces in 16 randomly displaced supercells, with Born charges found by perturbation theory with PBEsol+U, on the crystal as relaxed in that, with a U of 4 eV on uranium.", "The strongest bonds set the cubic forces' share, which says little of a loosely held atom.", "The carriers' medians are weighted by the heat that each mode carries, and that of the free path needn't be the product of the other two. These medians follow whichever modes still carry the heat, so more scattering can raise them.", "Branches are counted from the lowest at each wavevector.", "The phonons' mesh has 125 wavevectors, and a listed mode's share of the heat is that of all its equivalent wavevectors together. The modes nearest Γ also stand for the longer waves that the mesh misses, so their shares, and those of the lowest frequencies, depend on the mesh.", "Tunnelling between branches is in the conductivity, and is left out of the shares of the heat and of the medians.", "An element's sites are numbered in the order in which the structure lists them.", "The heat capacity and the diffusivity too are the vibrations' alone.", "Wavevectors q are in the reciprocal axes of the conventional cell.", "The vibrations are calculated without spin–orbit coupling, which can shift them with such heavy atoms.", "The remaining notes are on the crystal's structure and ground state.", "A partly filled 5f shell has several states in r²SCAN, and a calculation can end in one that is up to 0.1 eV per atom above the lowest, with another gap and another ranking of the magnetic orders.", "The ground state's moments on uranium are the spins alone, without the orbital moments that spin–orbit coupling brings. The real moments on uranium, and their order, may be quite different, or they may vanish.", "r²SCAN puts the filled 5f levels of uranium too high and the empty ones too low, so the real gap may be much wider than r²SCAN's.", "With spin–orbit coupling a gap in r²SCAN+rVV10 is usually too narrow, so it needn't be nearer the real one than the gap without.", "r²SCAN+rVV10 can choose the wrong magnetic order, or give one to a crystal that really has none."], "caution": "Some of these results are doubtful; see the notes after them.", "values": {"conductivity_W_per_m_K": 0.89, "conductivity_by_axis_W_per_m_K": {"a": 0.74, "b": 0.74, "c": 1.2}, "isotopically_pure_conductivity_W_per_m_K": 0.9, "conductivity_in_100_nm_grains_W_per_m_K": 0.68, "conductivity_by_axis_within_one_100_nm_grain_W_per_m_K": {"a": 0.55, "b": 0.55, "c": 0.92}, "frequency_below_which_heat_is_carried_in_100_nm_grains_cm-1": {"50%": 33, "90%": 76}, "percent_of_heat_by_the_lowest_three_branches_in_100_nm_grains": 65, "lattice_thermal_diffusivity_mm2_per_s": 0.54, "isochoric_heat_capacity_MJ_per_m3_K": 1.64, "heat_carriers": {"median_free_path_nm": 29, "median_speed_km_per_s": 2.0, "median_lifetime_ps": 13, "percent_of_heat_capacity_that_carries_half_the_heat": 0.31}, "frequency_below_which_heat_is_carried_cm-1": {"50%": 30, "90%": 62}, "percent_of_heat_by_frequency_cm-1": {"0 to 20": 29, "20 to 40": 50, "40 to 60": 11, "60 to 80": 4, "80 to 100": 1, "100 to 120": 1, "over 120": 5}, "percent_of_heat_by_branch": {"1": 27, "2": 28, "3": 19, "4": 7, "5": 4, "6": 1, "7 to 144": 13}, "modes_that_carry_the_most_heat": [{"branch": 3, "at": "q = (0, 0, 1/5)", "equivalent_wavevectors": 2, "frequency_cm-1": 33, "speed_km_per_s": 4.6, "lifetime_ps": 23, "percent_of_heat": 8.0}, {"branch": 1, "at": "q = (1/5, 0, 0)", "equivalent_wavevectors": 4, "frequency_cm-1": 13, "speed_km_per_s": 2.0, "lifetime_ps": 69, "percent_of_heat": 7.5}, {"branch": 2, "at": "q = (1/5, 0, 0)", "equivalent_wavevectors": 4, "frequency_cm-1": 13, "speed_km_per_s": 2.1, "lifetime_ps": 56, "percent_of_heat": 7.1}, {"branch": 1, "at": "q = (1/5, 0, 1/5)", "equivalent_wavevectors": 8, "frequency_cm-1": 19, "speed_km_per_s": 2.0, "lifetime_ps": 24, "percent_of_heat": 5.1}, {"branch": 4, "at": "q = (1/5, 0, 1/5)", "equivalent_wavevectors": 8, "frequency_cm-1": 38, "speed_km_per_s": 3.2, "lifetime_ps": 8.5, "percent_of_heat": 4.6}, {"branch": 3, "at": "q = (1/5, 0, 0)", "equivalent_wavevectors": 4, "frequency_cm-1": 21, "speed_km_per_s": 3.4, "lifetime_ps": 13, "percent_of_heat": 4.3}, {"branch": 2, "at": "q = (1/5, 0, 1/5)", "equivalent_wavevectors": 8, "frequency_cm-1": 21, "speed_km_per_s": 2.2, "lifetime_ps": 14, "percent_of_heat": 3.6}, {"branch": 3, "at": "q = (1/5, 1/5, 0)", "equivalent_wavevectors": 4, "frequency_cm-1": 31, "speed_km_per_s": 3.3, "lifetime_ps": 14, "percent_of_heat": 3.5}], "heat_capacity_weighted_anharmonic_linewidth_percent_of_frequency": 4.8, "cubic_forces_at_classical_thermal_displacements_percent_of_harmonic": 24, "four_phonon_percent_of_heat_carrying_phonons_scattering": 13, "tunnelling_percent_of_conductivity": 21}, "structure": {"cell": {"a": 11.01, "c": 9.586}, "sites": [["Sr", "4d", 0, 0.5, 0.25], ["U", "4b", 0, 0, 0.25], ["P", "8h", 0.0359, 0.2376, 0], ["S", "8h", 0.136, 0.0793, 0], ["S", "8h", 0.1369, 0.389, 0], ["S", "16i", 0.0707, 0.7684, 0.1754]], "relaxed_in": "r²SCAN+rVV10", "starting_structure": "a calculated one from the Materials Project"}, "ground_state": {"method": "r²SCAN+rVV10", "program": "dft", "energy_above_hull_meV_per_atom": 0, "magnetic_order": "ferromagnetic", "kind_of_order_is_decided_in_this_method": false}, "notes_on_the_results": {"notes": ["The forces are those of the ferromagnetic state that was calculated, at 0 K. Its spins then have less symmetry than the crystal, so the fit averages the force constants over their domains, and misses the harmonic forces by 0.7%. Heat that the spins carry is left out, and so is their scattering of phonons. That scattering would lower the lattice's part, above all where the spins are disordered. In our test at 300 K, MnF₂, MnO and MnTe, and NiO and Fe₂O₃ with a U, came out at 0.7 to 1.4 times their measured conductivities, but Cr₂O₃ at 3.4 times.", "The conductivity would be 13% higher without four-phonon scattering, and unchanged in the relaxation-time approximation.", "Our own correction for the longest sound waves, which phono3py's mesh samples poorly, gives 18% of the conductivity.", "The grains' walls are taken to scatter every phonon. The conductivity in grains includes 0.19 W/(m K) of tunnelling, which was calculated again with the walls' scattering added to the modes' widths. The values by axis within one grain include tunnelling.", "Tunnelling isn't calculated again for the mean values without four-phonon scattering and with one isotope of each element, but is held at 0.19 W/(m K).", "By the fitted force constants, the lowest optical mode at Γ is 37 cm⁻¹, moving the atoms mostly perpendicular to c, with 45% of its kinetic energy on U, 32% on S (12% on S3 and 11% on S1) and 18% on Sr; and the lowest mode of the waves that double the cell, at X, is 28 cm⁻¹, moving the atoms mostly perpendicular to c, with 41% of its kinetic energy on U, 35% on S (16% on S3) and 16% on Sr. Under 40 cm⁻¹ the fit can be off by tens of cm⁻¹, and can hide a weak instability. A mode can be low because its atoms are heavy, so these shares needn't show which atom is held most loosely.", "At 600 K its phonons are strongly damped. Heat then also shifts their frequencies, which is left out, and can change the value by a third or more.", "The fitted force constants give no imaginary phonon.", "Its stability wasn't tested further by a spectrum from frozen waves.", "The remaining notes are on the crystal's structure and ground state.", "The magnetic order is undecided, since the lowest states are too close to rank with confidence.", "Relaxing the crystal in its magnetic order failed or led to another order, so its structure is not its own minimum.", "A distortion to a lower symmetry shifts atoms by up to 0.02 Å, which is averaged out in the structure that is given.", "The ground state's band edges weren't searched for again with spin–orbit coupling, so its gap with that may be too wide."]}, "run_times": {"this_property": ["Drawing of randomly displaced supercells: 10 s on 4 vCPUs (AMD EPYC).", "r²SCAN+rVV10 single point, 13 runs (spin-polarised): from 10 min (384 atoms, 1 k-point) to 35 min (480 atoms, 2 k-points) on 32 vCPUs, summing to 4.7 h.", "r²SCAN+rVV10 single point, 7 runs (spin-polarised): from 8.6 min (288 atoms, 1 k-point) to 61 min (288 atoms, 4 k-points) on 16 vCPUs (AMD EPYC), summing to 2.3 h.", "PBEsol+U single point (96 atoms, 4 k-points, spin-polarised): 14 min on 32 vCPUs (AMD EPYC).", "PBEsol+U single point, 2 runs (spin-polarised): 2.7 min (96 atoms, 4 k-points) and 3.4 min (48 atoms, 36 k-points) on 16 vCPUs (AMD EPYC).", "PBEsol+U search for the lowest filling of the orbitals (96 atoms, 2 k-points, spin-polarised, light settings): 25 min on 16 vCPUs (AMD EPYC).", "PBEsol+U relaxation, 2 runs (96 atoms, spin-polarised): 28 min (16 k-points, 2 steps) and 33 min (4 k-points, 12 steps) on 16 vCPUs (AMD EPYC).", "PBEsol+U single point with band energies, 3 runs (48 atoms, 36 k-points, spin-polarised): from 4.4 min (bands at 7 k-points) to 11 min (bands at 47 k-points) on 16 vCPUs (AMD EPYC), summing to 21 min.", "PBEsol+U DFPT permittivity and Born charges with their ground state (48 atoms, 3×3×3 k-mesh, 4×4×4 k-mesh for the field's response in a reduced basis, spin-polarised): 17 min on 32 vCPUs (AMD EPYC).", "phono3py and FourPhonon, phonon Boltzmann transport with three-phonon scattering and randomly sampled four-phonon processes, after a fit of force constants to given forces (48 atoms, 125 three-phonon q-points): 8.3 min on 16 vCPUs (AMD EPYC).", "Together these used 236 vCPU-hours."]}}